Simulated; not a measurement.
{"fragment": "Rh", "formula": "Rh", "covered_by": "I*, 3 in the cell, or 3.0 a nm²", "face": "RhAl(110)", "about": "Part of a network of reactions for the thermal atomic layer deposition of RhAl on itself. The slab was cut from the crystal at rev-vdW-DF2's lattice (a = 2.990 Å), and is 6.4 Å thick, with its lowest 50% of atoms held and Al and Rh outermost. In rev-vdW-DF2 it had the lowest surface energy of 8 endings of 5 low-index faces that aren't polar, each in its smallest cell, at chemical potentials midway between those of the film's equilibria with its two neighbouring solids. In rev-vdW-DF2's tests of this slab with Cl, CO and an adatom, a finer k-mesh than the energies' moved an energy of adsorption by up to 0.04 eV (2.3%), a wider cell (where the site was the same) by 0.009 eV (0.5%), and more held layers by 0.06 eV (3.7%), where the percentages are of those energies' mean size.", "method": "Plane-wave PAW DFT in our DFT code. rev-vdW-DF2 made the structures and vibrations, from starts that learned potentials proposed, and r²SCAN+rVV10, optB88-vdW and RPBE are single points on those structures. optB88-vdW is close kin to rev-vdW-DF2, so their agreement shows little. RPBE has no dispersion, so it binds large fragments too weakly, to the slab and to each other. A star marks what is adsorbed. Energies are electronic, with no zero-point energy unless they say so. PET-MAD ran with D3 dispersion. The slab is Al32Rh32, with its lowest 32 atoms held, in a cell of 1.01 nm² by 22.5 Å, with a dipole correction. Its k-mesh is 2×2 shifted for structures and 3×3 for energies, which are extrapolated from a Gaussian smearing of 0.2 eV. Each energy had a search for lower electronic states. rev-vdW-DF2's also tested for a magnet, and the other methods have spin only where it found one. In a bond or a structure the slab's atoms are marked (s) and the layer's (l), and z is from the slab's highest atom under the layer alone. Atoms count as bonded within 1.22 times the sum of their covalent radii plus 0.1 Å, and hollows of different stacking aren't told apart. Wavenumbers are with the slab held still, so by the reduced mass the stretch of a bond to one of its atoms is too low, by up to about half where that atom is much the lighter. The layer is held still too, so the stretch of a heavy atom's bond to one of its light atoms can be several times too low. The layer's copies are spectators, and whatever the equation names is added to them. Every structure has that same count, which stay whole on the slab but are arranged anew, and its energy is taken against the layer alone, as its own search arranged it, which needn't be the lowest way. What is added can squeeze the spectators into the rest of a small cell, which can cost more than on a wide face at this coverage. Only a metal atom that is added, bare or in a complex, may bond to spectators, and not if one of its ligands is their like. Any other bond to one counts as another species, and so as another step. Whether such a layer would form, or last at a process's temperature, isn't tested here.", "the_layer_alone_in_rev-vdW-DF2": {"copies_by_their_bonds": {"I to 1 Al and 2 Rh": 3}}, "known_errors": ["Against 9 binding energies of H, O and small molecules on Ru, Rh and Ir, derived from measurements, the mean absolute error was 0.33 eV (29% of the mean size) in rev-vdW-DF2, 0.49 (43%) in r²SCAN+rVV10, 0.33 (29%) in optB88-vdW and 0.29 (25%) in RPBE. In rev-vdW-DF2, all of them were too strong. RPBE's error is mostly that of NH₃ and two alkanes, which it binds too weakly or not at all. In rev-vdW-DF2, 7 differences between them of over 0.2 eV (0.61 on average) were 25% off, and 100% had the right sign. So rev-vdW-DF2 missed our pass mark (0.2 eV and 25%, with differences under 50% off and 85% right in sign). Trends between faces are barely tested. No measured case had a halogen, a precursor or a large ligand, or was on Mo or a compound.", "That check is of clean faces. Among spectators only two values were checked, water's binding among O on Ru and CO's barrier to burning among O on Rh (with 0.44 of a layer, against the measured 0.5), and the mean absolute error was 0.18 eV (20% of the mean size) in rev-vdW-DF2, 0.33 (37%) in r²SCAN+rVV10, 0.18 (21%) in optB88-vdW and 0.27 (30%) in RPBE. These are too few for a pass.", "A lower arrangement may exist. A fragment that is no step's reactant has seldom had such a start.", "Of 161 random states and tops on covered faces, a search twice as long from another seed found one lower by over 0.1 eV for 29 (18%), by 1.12 eV at most, and only a higher one for 25. It found one for 1 of the 2 that had none.", "In 14 random cases with no spin in the narrower cells, VASP's r²SCAN+rVV10 gave the saddles' heights over their two ends within 0.008 eV of this program's on average (1.0% of their mean size), and 0.04 eV at worst."], "search": "The learned potential PET-MAD relaxed 64 starts, and then 32 changes to the lowest. Another learned potential relaxed the lowest again. DFT relaxed 2 of the proposed structures.", "reaction": "Rh(solid) → Rh*", "its_energy_eV": {"covered": {"rev-vdW-DF2": 0.65, "r²SCAN+rVV10": 0.69, "optB88-vdW": 0.58, "RPBE": 0.49, "range": "0.20 eV, 33% of their mean size (0.11 eV without RPBE)", "signs": "agree"}, "clean": {"rev-vdW-DF2": 1.03, "r²SCAN+rVV10": 1.07, "optB88-vdW": 0.93, "RPBE": 0.76}}, "rise_from_the_clean_face_eV": {"rev-vdW-DF2": -0.39, "r²SCAN+rVV10": -0.38, "optB88-vdW": -0.35, "RPBE": -0.27, "range": "0.12 eV, 35% of their mean size (0.04 eV without RPBE)", "signs": "agree"}, "in_rev-vdW-DF2": {"bonded": "Rh to 2 Al and 2 Rh; Rh to a spectator's I (×2)", "bonded_on_the_clean_face": "Rh to 2 Al and 2 Rh", "bonds_to_the_slab_Å": {"Rh1–Al(s)": [2.37, 2.38], "Rh1–Rh(s)": [2.88, 2.9]}, "bader_charge_e": -0.9, "work_function_eV": {"the_layer_alone": 4.81, "with_it": 4.82}, "wavenumbers_cm-1": "123 165 167", "to_the_nearest_spectators_Å": ["Rh1–I(l) 2.64", "Rh1–I(l) 2.64", "Rh1–I(l) 5.17"], "structure_Å": "Rh1 0.00 0.00 1.72; Al(s) 0.79 1.30 -0.09; Al(s) -0.81 -1.32 -0.08; Rh(s) 1.80 -1.26 -0.15; Rh(s) -1.83 1.22 -0.16; I(l) 2.55 0.12 2.37; I(l) -2.57 -0.07 2.32; I(l) -0.60 -5.11 2.23"}, "run_times": ["a search for a fragment's layers with the learned potential PET-MAD (74 atoms): 1,069 s on 16 vCPUs (AMD EPYC).", "anneals by molecular dynamics, and relaxations with a learned potential, and not DFT (67 atoms): 62 s on one shared H100.", "relaxations with a learned potential, and not DFT, 2 runs (67 to 68 atoms): 1 to 2 s each on one shared H100.", "rev-vdW-DF2 relaxation of a slab in our DFT code, 6 runs (67 to 68 atoms): 38 to 112 s each on 16 vCPUs (AMD EPYC, Intel Xeon).", "rev-vdW-DF2 single point on a slab in our DFT code, with a search for lower electronic states, 3 runs (67 to 68 atoms): 39 to 240 s each on 16 vCPUs (AMD EPYC, Intel Xeon).", "a search for a fragment's poses with the learned potential PET-MAD (65 atoms): 32 s on 16 vCPUs (Intel Xeon).", "a search for a fragment's poses among spectators with the learned potential PET-MAD (68 atoms): 167 s on 16 vCPUs (Intel Xeon).", "r²SCAN+rVV10 single point on a slab in our DFT code, with a search for lower electronic states, 2 runs (67 to 68 atoms): 119 to 196 s each on 16 vCPUs (AMD EPYC, Intel Xeon).", "optB88-vdW single point on a slab in our DFT code, with a search for lower electronic states, 2 runs (67 to 68 atoms): 44 to 49 s each on 16 vCPUs (AMD EPYC).", "RPBE single point on a slab in our DFT code, with a search for lower electronic states, 2 runs (67 to 68 atoms): 18 to 29 s each on 16 vCPUs (AMD EPYC).", "rev-vdW-DF2 force constants of an adsorbate by finite differences in our DFT code (68 atoms): 65 s on 16 vCPUs (AMD EPYC)."]}